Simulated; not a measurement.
{"film": "amorphous In–Ga–Zn oxide (In:Ga:Zn = 3:1:1)", "defect": "an oxygen vacancy", "method": "Plane-wave PAW DFT in VASP 6.6.1, with the potentials In_d, Ga_d_GW, Zn, O and H, at 450 eV, in a periodic amorphous cell of about 72 metal atoms, made self-consistent at the one k-point (¼, ¼, ¼). Each run begins with a rough one in PBEsol, which in a charged cell gives a BRMIX warning, as it starts from neutral atoms. Every run is a single point at a structure that r²SCAN relaxed in our DFT code, in a cell that a learned potential had quenched. A defect's structure is a minimum from a search about one site. It needn't be the lowest there, nor its charge the stable one. The cell has one defect for about 100 O, and a uniform background cancels any charge. Its O are matched to the perfect film's by the least movement, which also names any vacant site, and a distance from the defect is from the nearest of that site and its H. The O K edge is the absorption of X-rays by one O's 1s electron, in the dipole approximation, as the mean of three polarisations. The cell is made self-consistent, without spin, with a whole 1s electron or half of one taken from that O and from the cell, in the meta-GGA r²SCAN or LAK. With that density held, the empty levels are found at four special k-points. A line's energy is its level, plus the cost in total energy of the whole hole in the same functional, plus one constant for each method, which puts crystalline ZnO's highest peak at 537.6 eV, the median of seven published spectra, which span 1.1 eV. Lines are Gaussians, 1 eV wide at half height, and there are no vibrations or excitations of a second electron. Everything is for 528 to 548 eV. The edge is where the cross-section first reaches 0.25 Mb, the mean energy is weighted by it, and a peak is a maximum that stands out by 3% of the highest. An initial-state shift is the depth of r²SCAN's 1s level with no hole, less the mean in the perfect cell. For that, the levels of the half of the atoms that lie furthest from the defect are aligned with the perfect cell's. The O is the hydroxyl's, or at a vacancy the one within 4 Å whose level the vacancy changes most, up or down. It's compared with the O at the same site of the perfect film. A film's spectrum would be the mean over all its O. The initial-state shifts aren't corrected for the charged defect's periodic images or background. In, Ga and Zn count as bonded to O within 2.65, 2.35 and 2.5 Å, and to H within 2.45, 2.2 and 2.25, and H to O within 1.3.", "film's_making": "The film is modelled by 8 cubic, periodic and stoichiometric cells of 168 atoms, with no surface and no hydrogen of their own. A learned potential cooled each from a melt, at 10 K/ps from 1,900 to 700 K, at no pressure. r²SCAN relaxed the cells to zero pressure, though a cube keeps a shear stress of about 1 GPa, and aged them: it put a vacancy (neutral, and +2) or a proton at each O, or a hydride beside each metal atom, relaxed, undid that and relaxed again, and kept any form that was over 0.04 eV lower with no O–O or metal–metal bond. A wider search can still find lower ones. A sputtered or ALD film isn't made so, and its structure may differ.", "known_errors": "At three sites in r²SCAN with a whole hole, a 3×3×3 mesh in place of the four k-points changed the cross-section by 1% on average, and moved the edge and peaks by at most 0.1 eV, though a faint peak can come or go. No larger cell was tried, and no second code has repeated a spectrum.", "lab_check": "Six measured peaks of crystalline β-Ga₂O₃, In₂O₃ and Mg(OH)₂ were compared with our nearest ones. On the scale that we had fixed beforehand, from the highest peaks of ZnO and MgO, r²SCAN's with a whole hole were 1.0 eV off on average, or 30% of the peaks' spacing, which misses our bar of 15%. That matched different peaks of MgO, so after seeing the spectra we set the scale here on ZnO alone. On it the miss is 0.5 eV (15%) with a whole hole in either functional, which is no fresh test. Half a hole does as well on the oxides, but gives no separate first peak in the hydroxide. The heights weren't checked, and we found no measured spectrum of a film like these or of a defect.", "series": "O K edges: oxygen vacancies in amorphous In–Ga–Zn oxide (In:Ga:Zn = 3:1:1)", "cell": {"name": "cell 1, site 127", "atoms_with_no_defect": "In42 Ga14 Zn14 O98", "side_Å": 13.01, "film's_density_g/cm³": 6.27}, "charge": "+2", "metals_about_the_vacant_site_in_the_perfect_film": "InGa2", "atoms_within_4_Å_of_the_defect_or_described_below,_by_their_numbers_in_this_cell,_xyz_in_Å": "the vacant site: 0.00 0.00 0.00; O 139: 1.42 -1.18 0.66; Ga 46: 1.95 0.51 0.03; In 5: -0.53 -1.96 0.45; O 133: 0.88 1.90 -0.73; Ga 51: -0.59 1.37 -1.75; O 120: -2.13 1.06 -0.85; O 160: 0.15 -0.04 -2.62; Zn 60: -2.28 0.86 1.06; O 148: -2.32 -1.09 0.93; O 115: -0.86 1.84 1.96; O 81: -1.49 -2.21 -1.50; O 126: 2.14 1.51 1.59; O 90: 3.02 -0.03 -1.38; In 15: 0.56 3.14 1.09; In 16: -3.14 -0.79 -1.13; In 13: 0.44 1.14 3.39; Ga 47: 2.11 -1.88 2.31; O 157: 0.16 -2.72 2.54; O 163: 0.10 -3.93 0.18; O 94: 1.45 -0.69 3.62", "O": "atom 133", "is": "the most changed O within 4 Å", "neighbours_(and_how_many_O_each_metal_has)": "Ga at 1.87 Å (4 O), Ga at 1.91 Å (4 O), In at 2.22 Å (6 O), In at 2.46 Å (6 O)", "from_the_defect_Å": 2.22, "in_the_perfect_film": "Ga at 1.91 Å (5 O), Ga at 2.08 Å (5 O), In at 2.18 Å (6 O), In at 2.19 Å (6 O)", "moved_from_there_Å": 0.3, "initial-state_shift_in_r²SCAN_eV": 0.82, "of_which_the_change_from_the_perfect_film_eV": 0.62, "absorption_in_the_perfect_film": {"cross-section_in_Mb_at_every_0.5_eV_from_528_eV": {"r²SCAN, whole hole": "0.00 0.00 0.00 0.00 0.00 0.00 0.02 0.05 0.13 0.24 0.38 0.63 1.03 1.22 1.10 0.86 0.60 0.54 0.70 0.86 0.90 0.98 1.05 0.99 0.90 0.75 0.57 0.45 0.37 0.32 0.31 0.30 0.25 0.22 0.22 0.23 0.25 0.26 0.27 0.27 0.28", "r²SCAN, half a hole": "0.00 0.00 0.00 0.00 0.00 0.02 0.05 0.10 0.17 0.24 0.35 0.58 0.90 1.12 1.12 0.89 0.65 0.66 0.81 0.90 0.99 1.12 1.20 1.24 1.26 1.11 0.85 0.67 0.53 0.45 0.42 0.36 0.31 0.28 0.27 0.28 0.30 0.31 0.30 0.31 0.32", "LAK, whole hole": "0.00 0.00 0.00 0.00 0.00 0.00 0.02 0.06 0.13 0.23 0.36 0.60 1.00 1.21 1.10 0.85 0.58 0.51 0.67 0.82 0.85 0.93 1.00 0.94 0.87 0.75 0.58 0.45 0.38 0.33 0.31 0.29 0.25 0.22 0.21 0.22 0.24 0.26 0.27 0.27 0.28"}, "peaks_in_eV_(and_Mb)": {"r²SCAN, whole hole": "534.5 (1.22), 539.0 (1.05)", "r²SCAN, half a hole": "534.7 (1.15), 539.8 (1.26)", "LAK, whole hole": "534.5 (1.21), 539.0 (1.00)"}, "edge_eV": {"r²SCAN, whole hole": 532.55, "r²SCAN, half a hole": 532.56, "LAK, whole hole": 532.59}, "mean_energy_eV": {"r²SCAN, whole hole": 538.48, "r²SCAN, half a hole": 538.83, "LAK, whole hole": 538.49}}, "absorption_with_the_defect": {"cross-section_in_Mb_at_every_0.5_eV_from_528_eV": {"r²SCAN, whole hole": "0.00 0.00 0.00 0.00 0.00 0.00 0.01 0.03 0.09 0.20 0.37 0.59 0.80 1.15 1.42 1.25 0.95 0.79 0.77 0.80 0.85 0.92 0.90 0.76 0.63 0.53 0.46 0.41 0.36 0.30 0.28 0.30 0.29 0.25 0.23 0.24 0.24 0.25 0.29 0.30 0.30", "r²SCAN, half a hole": "0.00 0.00 0.00 0.00 0.00 0.00 0.02 0.06 0.13 0.22 0.33 0.44 0.64 1.06 1.30 1.18 1.04 0.98 1.00 0.98 1.05 1.20 1.19 1.02 0.86 0.74 0.67 0.58 0.46 0.40 0.39 0.38 0.33 0.30 0.29 0.28 0.28 0.32 0.33 0.34 0.34", "LAK, whole hole": "0.00 0.00 0.00 0.00 0.00 0.00 0.01 0.03 0.10 0.20 0.37 0.57 0.75 1.11 1.43 1.26 0.94 0.77 0.72 0.74 0.79 0.87 0.86 0.74 0.61 0.52 0.45 0.41 0.36 0.30 0.28 0.29 0.29 0.25 0.23 0.23 0.23 0.24 0.28 0.30 0.30"}, "peaks_in_eV_(and_Mb)": {"r²SCAN, whole hole": "535.0 (1.43), 538.7 (0.93)", "r²SCAN, half a hole": "535.0 (1.30), 538.7 (1.23)", "LAK, whole hole": "535.0 (1.44), 538.7 (0.88)"}, "edge_eV": {"r²SCAN, whole hole": 532.68, "r²SCAN, half a hole": 532.63, "LAK, whole hole": 532.66}, "mean_energy_eV": {"r²SCAN, whole hole": 538.36, "r²SCAN, half a hole": 538.73, "LAK, whole hole": 538.35}}, "change_from_the_perfect_film_eV": {"edge": {"r²SCAN, whole hole": 0.13, "r²SCAN, half a hole": 0.07, "LAK, whole hole": 0.07}, "mean energy": {"r²SCAN, whole hole": -0.12, "r²SCAN, half a hole": -0.09, "LAK, whole hole": -0.14}}, "run_times": ["r²SCAN ground state, with core levels and field gradients, in VASP, 2 runs (167 to 168 atoms): 529 to 706 s each on 16 vCPUs (AMD EPYC, Intel Xeon).", "r²SCAN single point with a core hole, and its absorption at that density, in VASP, 2 runs (167 to 168 atoms): 2,434 to 3,003 s each on 16 vCPUs (AMD EPYC).", "r²SCAN single point with half a core hole, and its absorption at that density, in VASP, 2 runs (167 to 168 atoms): 1,431 to 2,710 s each on 16 vCPUs (AMD EPYC).", "LAK single point with a core hole, and its absorption at that density, in VASP, 2 runs (167 to 168 atoms): 1,570 to 2,782 s each on 16 vCPUs (AMD EPYC).", "LAK ground state, with core levels and field gradients, in VASP, 2 runs (167 to 168 atoms): 913 to 1,022 s each on 16 vCPUs (AMD EPYC, Intel Xeon)."]}